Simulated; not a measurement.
{"formula": "Cs2H4TeO6", "space_group": "C2/c", "property": "band gap under pressure", "method": {"name": "r²SCAN+rVV10, from cells of slightly less and more volume with the shape and atoms relaxed, at 0 K", "program": "dft", "known_error": "In our tests of r²SCAN on nine mostly stiff crystals without moments, the gap's dE/d ln V was on average 1.0 eV from the measured one and its dE/dP 7 meV per GPa, though a soft crystal's error per GPa can be many times that."}, "notes": ["Its molecules, chains or layers are only weakly bound to one another, so the modulus, and any slope per GPa, is rough.", "The slopes leave out spin–orbit coupling, which can change them.", "The remaining notes are on the crystal's structure and ground state.", "The gap in r²SCAN+rVV10 is typically 20 to 30% too narrow, by our tests."], "caution": "Some of these results are doubtful; see the notes after them.", "values": {"gap_slope_with_pressure_meV_per_GPa": 102, "gap_slope_with_log_volume_eV": -3.12, "least_direct_gap_slope_with_log_volume_eV": -3.12, "hydrostatic_bulk_modulus_GPa": 30.4}, "structure": {"cell": {"a": 7.248, "b": 12.221, "c": 9.012, "beta": 98.9}, "sites": [["Cs", "4e", 0, 0.1347, 0.25], ["Cs", "4e", 0, 0.8052, 0.25], ["H", "8f", 0.0396, 0.3779, 0.0262], ["H", "8f", 0.2028, 0.4569, 0.4876], ["Te", "4e", 0, 0.4793, 0.25], ["O", "8f", 0.0923, 0.3596, 0.1324], ["O", "8f", 0.0991, 0.4168, 0.6315], ["O", "8f", 0.2406, 0.4688, 0.3866]], "relaxed_in": "r²SCAN+rVV10", "starting_structure": "a guess, made by putting other elements into another crystal's structure, and relaxing or resizing it with learned potentials"}, "ground_state": {"method": "r²SCAN+rVV10", "program": "dft", "energy_above_hull_meV_per_atom": 0, "band_gap_eV": 3.59, "band_gap_with_spin_orbit_eV": 3.6, "magnetic_order": "none"}, "notes_on_the_results": {"notes": ["With 2% less and more volume (steps of 0.02 in ln V), and the shape and atoms relaxed, the pressure changes by +0.64 and −0.58 GPa, which is a bulk modulus of 30.4 GPa. Each 1% of volume changes a by 0.15%, b by 0.44% and c by 0.34%, and the angles too.", "The r²SCAN+rVV10 gap changes by +63 meV when squeezed and by −62 meV when stretched, so dE/d ln V is −3.12 eV and dE/dP is 102.4 meV per GPa.", "The gap stays direct, so the least direct gap has nearly the same slope.", "A small strain leads to a lower energy, so the structure may be unstable, and these results are for it with its symmetry kept."]}, "run_times": {"this_property": ["r²SCAN+rVV10 relaxation in a fixed cell, 9 runs (26 atoms, 96 k-points): from 13 s (2 steps) to 43 s (6 steps) on 16 vCPUs (Intel Xeon), summing to 4.2 min.", "r²SCAN+rVV10 single point with band energies, 3 runs (26 atoms, bands at 36 k-points): from 6 s (30 k-points) to 9 s (24 k-points) on 16 vCPUs, summing to 21 s.", "Together these used 73 vCPU-minutes."]}}